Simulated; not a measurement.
{"formula": "Cu2GaAlSe4", "space_group": "I-42m", "property": "surface energy and band edges", "of": {"face": "(1 0 3)", "terminations": ["Se, with Ga at 0.40 Å beneath it as cut", "Cu, with Se at 0.36 Å and Al at 0.78 Å beneath it as cut"]}, "method": {"name": "r²SCAN on a slab", "program": "dft"}, "notes": ["The cut breaks 7.2 Cu–Se (2.40 Å), 1.8 Al–Se (2.42 Å) and 1.8 Ga–Se (2.44 Å) bonds per nm², for the two new faces together.", "The slab's two sides differ, so its energy and stress are their means, and any pair of numbers is in the order of the terminations.", "The slab is bare and stoichiometric. A learned potential (PET-OMat) chose its cut.", "The remaining notes are on the crystal's structure and ground state.", "r²SCAN puts Cu's and Ag's filled d levels too high, so such a compound's gap is typically 0.6 to 1.1 eV too narrow, and can close."], "caution": "Some of these results are doubtful; see the notes after them.", "values": {"mean_surface_energy_J_per_m2": null, "ionisation_energy_eV": null, "electron_affinity_eV": null}, "structure": {"cell": {"a": 5.542, "c": 11.294}, "sites": [["Cu", "4d", 0, 0.5, 0.25], ["Ga", "2a", 0, 0, 0], ["Al", "2b", 0, 0, 0.5], ["Se", "8i", 0.2481, 0.2481, 0.3728]], "relaxed_in": "r²SCAN", "starting_structure": "a calculated one from the Alexandria database", "slab": {"atoms": 48, "thickness_A": 18.7, "surface_cell": {"a": 5.54, "b": 10.42, "gamma": 105.4}}}, "ground_state": {"method": "r²SCAN", "program": "dft", "energy_above_hull_meV_per_atom": 13, "magnetic_order": "none"}, "notes_on_the_results": {"notes": ["As cut, the slab seems to have an electric field inside, from a polar cut or from charge that passes between its sides, and it wasn't relaxed. Another termination of this face needn't have one. Such a field tilts a slab's levels, and makes its energy depend on its thickness. So its figures are unreliable, and none is given as a value.", "The remaining notes are on the crystal's structure and ground state.", "Another structure of this formula, one from the Materials Project in space group I-4, lies 12 meV per atom below the crystal."], "on_the_method": {"known_error": "None applies, since it gives no value."}}, "run_times": {"this_property": ["The learned potential PET-OMat, first guess at the structure, which DFT may not use (8 atoms): 9 s on 4 vCPUs (AMD EPYC).", "The learned potential PET-OMat, screening and relaxations of candidate slabs, 3 runs (at most 128 atoms): from 38 s (1 face) to 4.5 min (13 faces) on 16 vCPUs (AMD EPYC), summing to 6.8 min.", "r²SCAN relaxation in a fixed cell, 6 runs (cell with vacuum): from 23 s (24 atoms, 16 k-points, 5 steps) to 3.5 min (96 atoms, 6 k-points, 6 steps) on 16 vCPUs (AMD EPYC), summing to 8.8 min.", "r²SCAN single point, 11 runs (cell with vacuum): from 28 s (24 atoms, 36 k-points) to 2.3 min (48 atoms, 60 k-points) on 16 vCPUs, summing to 14 min.", "r²SCAN single point, 6 runs: from 13 s (8 atoms, 6×6×6 k-mesh) to 3.0 min (8 atoms, 1,260 k-points) on 4 vCPUs (AMD EPYC), summing to 5.8 min.", "r²SCAN single point with band energies, 3 runs (cell with vacuum): from 67 s (32 atoms, 36 k-points, bands at 28 k-points) to 5.3 min (96 atoms, 9 k-points, bands at 14 k-points) on 16 vCPUs (AMD EPYC), summing to 9.5 min.", "r²SCAN single point with band energies, 2 runs (8 atoms, bands at 1 k-point): 10 s (5×5×5 k-mesh) and 12 s (147 k-points) on 4 vCPUs (AMD EPYC).", "HSE06 single point with band energies (8 atoms, 5×5×5 k-mesh, bands at 1 k-point): 45 s on 16 vCPUs (Intel Xeon).", "HSE06 single point, 3 runs (cell with vacuum): from 46 s (24 atoms, 9 k-points) to 4.6 min (48 atoms, 6 k-points) on 16 vCPUs (AMD EPYC), summing to 9.7 min.", "Together these used 14 vCPU-hours.", "These runs were for 4 cuts of its faces together."]}}